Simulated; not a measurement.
{"formula": "Sc8Fe2In", "space_group": "Imm2", "property": "magnetic moments under pressure", "method": {"name": "r²SCAN, from cells of slightly less and more volume with the shape and atoms relaxed, at 0 K", "program": "dft", "known_error": "In our tests of r²SCAN on three strongly magnetic metals, the net moment's fall with pressure was within 12% of the measured one in two of them, but three times too small in YFe₂, and in 29 crystals whose d ln m/d ln V was 1 or more, another meta-GGA found no magnetic order in half, and typically differed by a factor of two in the rest."}, "notes": ["The remaining notes are on the crystal's structure and ground state.", "r²SCAN puts the magnetic metals Cr, Fe and Co too low in energy beside many of their compounds, so one that has been made can seem unstable, most of all where that element is among its competing phases.", "r²SCAN can give a metal moments that are too large, or that the real one lacks, and can choose the wrong order."], "caution": "Some of these results are doubtful; see the notes after them.", "values": {"log_moment_slope_with_log_volume": 3.19, "hydrostatic_bulk_modulus_GPa": 57.5}, "structure": {"cell": {"a": 4.903, "b": 14.682, "c": 6.481}, "sites": [["Sc", "2a", 0, 0, 0], ["Sc", "2b", 0, 0.5, 0.2392], ["Sc", "4d", 0, 0.1716, 0.6587], ["Sc", "4d", 0, 0.208, 0.1208], ["Sc", "4d", 0, 0.3863, 0.8001], ["Fe", "4d", 0, 0.3348, 0.4236], ["In", "2a", 0, 0, 0.4418]], "relaxed_in": "r²SCAN", "starting_structure": "a calculated one from the Alexandria database"}, "ground_state": {"method": "r²SCAN", "program": "dft", "energy_above_hull_meV_per_atom": 109, "magnetic_order": "antiferromagnetic"}, "notes_on_the_results": {"notes": ["With 2% less and more volume (steps of 0.02 in ln V), and the shape and atoms relaxed, in the same magnetic order, the pressure changes by +1.22 and −1.08 GPa, which is a bulk modulus of 57.5 GPa. Each 1% of volume changes a by 0.23%, b by 0.25% and c by 0.53%.", "The integral of the spin density's size, which is 0.66 μB per atom, changes by −6.41% when squeezed and by +6.35% when stretched, so d ln m/d ln V is 3.19.", "Its elastic constants didn't settle whether the structure is mechanically stable, and these results are for it with its symmetry kept.", "The remaining notes are on the crystal's structure and ground state.", "In its magnetic order, a distortion shifts atoms by up to 0.08 Å, which is averaged out in the structure that is given."]}, "run_times": {"this_property": ["r²SCAN relaxation in a fixed cell, 9 runs (22 atoms, 192 k-points, spin-polarised): from 2.7 min (4 steps) to 12 min (5 steps) on 16 vCPUs, summing to 63 min."]}}